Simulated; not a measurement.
{"film": "amorphous SnO₂", "defect": "one H in an oxygen vacancy", "series": "Single H atoms in oxygen vacancies in amorphous SnO₂, from site to site", "method": "Plane-wave PAW DFT in our DFT code, at the one k-point (¼, ¼, ¼) and at the film's own fixed lattice. r²SCAN found the structures, with the middle of a smooth cutoff at 330 eV in the searches and then at 540 eV. HSE06, DD-PBE0 and HISS are single points at those structures, at 510 eV. DD-PBE0 has 1/ε∞ = 0.259 of exact exchange, by the film's calculated ε∞, and HISS is a double range-separated hybrid. An even number of electrons was relaxed without spin, and then tested for a lower magnetic state in r²SCAN, but in the hybrids only at saddles with a narrow gap. \"HSE06, relaxed\" is no single point, but has each structure converged again in HSE06. At each charge DFT relaxed starting structures about the site, and for a full shell that stayed there a learned potential proposed more. The lowest form at the site was taken, which needn't be the lowest in the cell. Where hops were searched, it then settled, step by step, into any lower minimum that it reaches with its electrons kept, either over less than 0.2 eV or, if that minimum is no hop away, by a way no higher than its lowest hop. Values are for the settled form unless they say otherwise. Only forms with the H on metal were searched, and a hydroxyl beside trapped electrons may lie lower, as one did by 1.1 eV in r²SCAN in a cell of amorphous SnO₂. Further electrons count as the defect's if a metal within 4.2 Å of the H has a good share of them, so their trap may be a new bond beside it. Some starts at −1 moved metals, an O or the H by 1 to 3 Å to make room for one, and how fast such a form arises is unknown. The learned potential followed up only the first round of those starts, and only where that gave a new or lower form. A formation energy has the Fermi level at the conduction edge, counts O from ½O₂ and H from ½H₂ at rest, and has Kumagai and Oba's correction for a charge's images. A level (q/q′) is the Fermi level at which those charges tie. Levels are counted from the same method's conduction edge in the perfect cell, with its atoms at rest, so a negative one is in the gap and a positive one in the band. That edge is at Γ, from a 2×2×2 mesh. Electrons that spread over more than a quarter of the atoms are the band's, and give no value. Atoms' shares and charges, lengths and harmonic wavenumbers are r²SCAN's. A free energy adds the ideal gas and three modes for each atom that comes or goes, and no other change in the film's vibrations or edges. To see whether the glass itself had relaxed, each full shell's form was undone, with any missing O put back in the best of up to 25 holes. A form one hop away wasn't, and may include such a gain. It's the end of one of the lowest few hops, and others may end lower. A metal counts as bonded to O and to H within 2.6 and 2.35 Å for Sn. A bond to O is broken or made if it passes that by 0.15 Å on both sides. Coordinates are in Å from the O, the vacant site, the H or the middle of two H.", "film's_making": "The film is modelled by 6 cubic and periodic cells of 156 atoms, with no surface and no hydrogen of their own. They're fully oxidised (Sn at +4), so no cation dopes them, and they have no carriers. A learned potential cooled each from a melt, at 30 K/ps from 1,900 to 700 K, at no pressure. r²SCAN relaxed the cells to zero pressure, though a cube keeps a shear stress, mostly of 1 to 2 GPa, and aged them: it put a vacancy (neutral, and +2) or a proton at each O, or a hydride beside each metal atom, relaxed, undid that and relaxed again, and kept forms that were over 0.04 eV lower with no O–O or metal–metal bond. A wider search can still find lower ones. A sputtered or ALD film isn't made so, and its structure may differ.", "known_errors": "A random sample of defects was repeated, across some tens of amorphous oxides of In or Sn with various other cations. At the same structures, 34 r²SCAN levels differed in VASP by 0.03 eV, and 70 formation energies by 0.05 (root mean squares; 2 and 4% of the gap). From each method's conduction edge, 136 levels lay on average 0.53 eV higher in r²SCAN than in the RPA with G₀W₀'s edge, and 0.38 higher in HSE06 (20 and 14% of G₀W₀'s gap). DD-PBE0's and HISS's differed from the RPA's by 2 and 4% of it (root mean squares), though their gaps are 19 and 23% wider. None of those was a one-electron level, or that of a hydroxyl's own search. The following tests are of the same methods in amorphous In–Ga–Zn oxides, and not in this film. At 34 sites r²SCAN's search was repeated with twice the effort and another seed. Of their 60 forms, 49 kept their energy within 0.05 eV. Seven came out lower, by up to 0.4 eV (about 30% of r²SCAN's gap), and four higher, by up to 0.75. Forms in five compositions were relaxed again in cells eight times as large, in r²SCAN at the lower cutoff and with no new search. Some bare vacancies then gave their electrons to the band, and fell by 0.4 to 1.5 eV (30% of r²SCAN's gap or more), so the small cell can hold forms that a film wouldn't. They were all three neutral ones whose filled level lay within 0.3 eV of the conduction edge, three of 13 from there to 0.7, and seven of nine at +1 within 0.6, but none of 13 deeper forms. With electrons kept at the defect, 39 levels moved by 0.05 eV (root mean square; 4% of that gap), and 81 formation energies by 0.06, but 20 others, in which more than five atoms move over 0.5 Å, by 0.18 (15%). Those tests were made before starts that rearrange the film were added at −1. With about twice the starts, that form's energy then stayed within 0.05 eV at 11 of 16 sites, fell at two, by up to 0.7 eV (about half of r²SCAN's gap), and rose at three, by up to 0.5. In cells eight times as large, 20 forms with two electrons trapped beside one H were relaxed again too. Five of the nine whose filled level lay over r²SCAN's conduction edge or within 0.3 eV of it gave them to the band, but none of 11 deeper ones. With their electrons kept, their levels moved by 0.05 eV (root mean square; 3% of r²SCAN's gap).", "lab_check": "Nothing that this method gives for defects in this film has been checked against measurements. Against six measured amorphous oxides with Sn or Mg, HSE06's gaps were on average 31% too narrow, and HISS's and DD-PBE0's 12 and 15% off (root mean squares). What follows is of the same method in oxides of In, Ga and Zn alone. We found no measured thermodynamic level or formation energy of this defect in an amorphous film, so those and their trends with composition are unchecked. In crystalline ZnO, r²SCAN makes H on an O site a shallow donor, as is observed. Five of hydrogen's harmonic wavenumbers in crystalline ZnO and In₂O₃ were 5.3% from measured ones in r²SCAN (root mean square, with the stretches' anharmonicity taken out), which just misses our bar of 5%. This defect's two were 8% low and 5% high. HSE06's gap of amorphous InGaZnO₄ is 21% under measured ones, and DD-PBE0's and HISS's are 8 to 9% over.", "cell": {"atoms": "Sn52 O104", "side_Å": 12.62, "film's_density_g/cm³": 6.41}, "site": "cell 4, site 80 (Sn3), an O that was chosen at random, apart from its cell's others", "that_O_in_the_perfect_film": {"its_metals_(and_how_many_O_each_has)": "Sn at 2.12 Å (5 O), Sn at 2.13 Å (6 O), Sn at 2.21 Å (6 O)", "Bader_charge_e": -1.29, "electron's_potential_energy_over_the_mean_at_O_eV": -0.25, "atoms_within_3.5_Å_xyz": "O 0.00 0.00 0.00; Sn -0.43 1.19 1.70; Sn 1.19 1.40 -1.06; Sn -1.25 -0.78 -1.64; O 0.24 2.57 0.40; O -0.09 0.54 -2.62; Sn 0.43 -2.81 -0.13; O -1.55 -2.40 -0.43; O 0.54 -2.02 -2.08; O -2.92 -0.31 -0.54; O 2.70 0.29 -1.62; O 2.72 0.67 1.48; O -0.04 -0.04 3.18; O 2.38 -2.12 -0.12; O -0.02 -2.64 1.83; O -2.33 1.77 1.37; O -2.18 2.15 -1.48"}, "cell's_gap_eV": {"r²SCAN": 1.07, "HSE06": 2.07, "DD-PBE0": 2.85, "HISS": 3.06, "HSE06, relaxed": 2.15}, "calculated_static_permittivity_in_the_correction": 13.4, "charges": [{"charge": "+1", "starting_structures": "28", "hydrogen_is": "H on metal", "hydrogen": [{"nearest_O_Å": 2.618, "its_metals": "Sn at 1.80 Å (5 O)", "Bader_charge_e": -0.44}], "from_the_chosen_site_Å": 0.38, "film's_change": {"furthest_move": "O by 2.32 Å", "move_over_0.5_Å": "7 O and 2 Sn", "bonds_broken": "5 Sn–O", "bonds_made": "4 Sn–O"}, "atoms_within_3.5_Å_xyz": "H 0.00 0.00 0.00; Sn 1.17 1.29 -0.46; O 0.07 2.46 0.88; Sn -1.76 -1.06 -1.72; O -0.69 0.32 -2.57; Sn -0.44 1.34 2.47; O 2.50 0.61 1.22; O 1.94 -2.12 0.02; O 0.20 -2.16 -1.97; O 2.38 0.37 -1.69; Sn 0.06 -3.05 -0.02; O -1.84 -2.55 -0.37; O -2.36 1.90 -1.11; O 0.37 2.78 -1.70; O -3.24 -0.53 -0.39; O -2.43 1.62 1.69; O -0.46 -2.82 1.93; Sn 2.35 -1.55 -1.99", "H's_wavenumbers_cm⁻¹": [1488, 767, 658], "formation_energy_eV": {"r²SCAN": 2.92, "HSE06": 2.78, "DD-PBE0": 3.12, "HISS": 3.24, "HSE06, relaxed": 2.86}, "of_which_the_images'_correction_in_r²SCAN_eV": 0.07, "a_lower_form_one_hop_away": {"hop": "from H on metal to a hydroxyl", "barrier_in_r²SCAN_eV": 0.99, "formation_energy_eV": {"r²SCAN": 2.58, "HSE06": 2.49, "DD-PBE0": 2.86, "HISS": 3.18, "HSE06, relaxed": 2.57}}, "to_add_for_a_free_energy_eV": {"note": "Those two gases can't be in equilibrium together. In H₂, water sets a far lower potential for O, which wasn't calculated."}}, {"charge": "0", "starting_structures": "11, of which 7 gave electrons to the conduction band and 1 trapped their charge elsewhere in the film", "hydrogen_is": "H on metal", "hydrogen": [{"nearest_O_Å": 2.548, "its_metals": "Sn at 1.79 Å (4 O)", "Bader_charge_e": -0.43}], "trapped_electrons": {"of_the_highest_filled_level": "Sn with 5 O has 24% (and gains 0.49 e), Sn with 5 O has 8% (and gains 0.21 e)", "closest_of_those_metals": "Sn–Sn at 3.27 Å, against 3.54 in the perfect film"}, "from_the_chosen_site_Å": 0.51, "film's_change": {"furthest_move": "O by 2.26 Å", "move_over_0.5_Å": "4 O and 2 Sn", "bonds_broken": "3 Sn–O", "bonds_made": "5 Sn–O"}, "trapped_electrons'_Kohn–Sham_level_eV": {"r²SCAN": -0.89, "HSE06": -1.48, "DD-PBE0": -2.22, "HISS": -2.17, "HSE06, relaxed": -1.48}, "formation_energy_eV": {"r²SCAN": 5.6, "HSE06": 5.57, "DD-PBE0": 5.61, "HISS": 6.1, "HSE06, relaxed": 5.56}}, {"charge": "−1", "starting_structures": "117, of which 72 gave electrons to the conduction band, 5 trapped their charge elsewhere in the film and 4 went to another place or bonding", "hydrogen_is": "H on metal", "hydrogen": [{"nearest_O_Å": 2.563, "its_metals": "Sn at 1.79 Å (4 O)", "Bader_charge_e": -0.44}], "trapped_electrons": {"in_a_bond_or_lone_pair_whose_level_is_mixed_with_r²SCAN's_highest_valence_state,_or_lies_under_it": "Sn with 5 O (and gains 0.67 e), Sn with 5 O (and gains 0.46 e)", "closest_of_those_metals": "Sn–Sn at 2.86 Å, against 3.54 in the perfect film"}, "from_the_chosen_site_Å": 0.56, "film's_change": {"furthest_move": "O by 2.31 Å", "move_over_0.5_Å": "3 O and 3 Sn", "bonds_broken": "3 Sn–O", "bonds_made": "6 Sn–O"}, "atoms_within_3.5_Å_xyz": "H 0.00 0.00 0.00; Sn -0.16 1.35 1.17; O 0.52 2.49 -0.35; Sn -1.14 -0.71 -2.27; O -1.38 -2.13 -0.85; Sn 0.59 -2.64 -0.54; O 0.03 0.17 2.76; O 0.10 -2.40 1.39; O -2.69 -0.05 -1.10; O -2.09 1.95 0.88; O 2.47 -1.71 -0.49; Sn 1.72 1.68 -1.98; O 0.69 -1.86 -2.47; O 0.06 0.65 -3.10; O 2.93 0.93 1.17; O -2.65 -0.76 1.87", "H's_wavenumbers_cm⁻¹": [1551, 769, 604], "trapped_electrons'_Kohn–Sham_level_eV": {"HSE06": -1.71, "DD-PBE0": -2.45, "HISS": -2.4, "HSE06, relaxed": -1.83}, "formation_energy_eV": {"r²SCAN": 4.96, "HSE06": 4.59, "DD-PBE0": 4.27, "HISS": 4.56, "HSE06, relaxed": 4.53}, "of_which_the_images'_correction_in_r²SCAN_eV": 0.04, "to_add_for_a_free_energy_eV": {"note": "Those two gases can't be in equilibrium together. In H₂, water sets a far lower potential for O, which wasn't calculated."}}], "level_(+1/−1)_from_the_conduction_edge_eV": {"r²SCAN": 1.02, "HSE06": 0.91, "DD-PBE0": 0.58, "HISS": 0.66, "HSE06, relaxed": 0.83}, "that_level_with_the_lower_forms_one_hop_away_eV": {"r²SCAN": 1.19, "HSE06": 1.05, "DD-PBE0": 0.71, "HISS": 0.69, "HSE06, relaxed": 0.98}, "stable_charge_at_the_conduction_edge,_before_any_hop": {"r²SCAN": "+1", "HSE06": "+1", "DD-PBE0": "+1", "HISS": "+1", "HSE06, relaxed": "+1"}, "those_methods_agree_on_it": true, "formation_energy_of_this_site's_vacancy_with_no_H,_before_any_settling_elsewhere,_by_charge_eV": {"+2": {"r²SCAN": 2.98, "HSE06": 3.01, "DD-PBE0": 3.7, "HISS": 4.02, "HSE06, relaxed": 3.13}, "0": {"r²SCAN": 3.99, "HSE06": 3.77, "DD-PBE0": 3.82, "HISS": 4.23, "HSE06, relaxed": 3.77}}, "energy_of_filling_it_from_H₂,_for_each_H,_with_electrons_at_the_conduction_edge_eV": {"from charge 0 to +1": {"r²SCAN": -1.07, "HSE06": -1.0, "DD-PBE0": -0.71, "HISS": -0.99, "HSE06, relaxed": -0.91}, "from charge +2 to +1": {"r²SCAN": -0.07, "HSE06": -0.23, "DD-PBE0": -0.59, "HISS": -0.78, "HSE06, relaxed": -0.27}}, "notes": ["At charge +1, the film doesn't go back once the defect is undone, but in r²SCAN stays 0.26 eV over where it began.", "At charge −1, a start whose charge was trapped further off, and so doesn't count as this defect's, lay 0.6 eV lower in the search.", "At charge −1, a start in which the vacancy or its H went to another place or bonding lay 0.8 eV lower in the search.", "At charge −1, the film doesn't go back once the defect is undone, but in r²SCAN stays 1.73 eV over where it began."], "note_on_the_runs": "A run of rough relaxations has up to four, with the time of all and the steps of the longest.", "run_times": ["rough r²SCAN relaxations of a search, in our DFT code, 78 runs (156 atoms): 75 to 3,026 s each on 4 vCPUs (AMD EPYC, AMD EPYC 9755, Intel Xeon).", "relaxations with a learned potential, and not DFT, 2 runs (156 atoms): 5 to 6 s each on one shared H100.", "r²SCAN relaxation and single point, in our DFT code, 8 runs (156 atoms): 191 to 1,272 s each on 8 vCPUs (AMD EPYC, AMD EPYC 9755, Intel Xeon).", "single points in HSE06, DD-PBE0, HISS, with the search for lower states, in our DFT code, 6 runs (156 atoms): 34 to 199 s each on one H100.", "HSE06 relaxation and single point, in our DFT code, 6 runs (156 atoms): 19 to 83 s each on one H100.", "r²SCAN force constants by finite differences, in our DFT code, 3 runs (156 atoms): 222 to 294 s each on 8 vCPUs (AMD EPYC, AMD EPYC 9755, Intel Xeon).", "the molecule O₂ in each method, in our DFT code (2 atoms): 82 s on one H200.", "the molecule H₂ in each method, in our DFT code (2 atoms): 61 s on one H200.", "single points in r²SCAN, HSE06, DD-PBE0, HISS, with the search for lower states, in our DFT code (156 atoms): 102 s on one H100.", "single points in HSE06, with the search for lower states, in our DFT code (156 atoms): 34 s on one H100."]}